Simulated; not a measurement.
{"conductor": "Rh (fcc)", "boundary": "Σ9 (114)[1-10] symmetric tilt boundary", "disorientation_deg": 38.9, "guest": "F", "series": ["The resistance that guests add to the Σ9 (114)[1-10] symmetric tilt boundary of Rh (fcc)", "The resistance that F adds to conductors' grain boundaries"], "method": "Landauer transmission at zero bias between two semi-infinite perfect crystals, from plane-wave PAW DFT in our DFT code, in r²SCAN, PBEsol and LAK (the meta-GGA of Lebeda, Aschebrock and Kümmel), all on one structure. The junction's potential comes from a slab of 120 atoms, with about 15 Å or more of each crystal, k-points that span 38 Å or more, a Gaussian smearing of 0.1 eV and no search for lower electronic states. Each crystal's potential comes from a bulk run of its own. The plane waves fade out smoothly around 570 eV in r²SCAN, 510 eV in PBEsol and 570 eV in LAK. The conductance per area, G, is averaged over the electrons' energies at 300 K, with the atoms at rest, and is summed over 483 inequivalent k-points in r²SCAN, which the program refined. With G₁ and G₂ the perfect crystals' ballistic conductances, the specific resistance is 1/G − (1/G₁ + 1/G₂)/2, a formula that takes the arriving electrons' directions to be randomised. 1 fΩ m² is 10⁻¹⁵ Ω m². Those sizes and methods are of the cell with 3.26 guests per nm². The clean boundary has the same cutoffs, in its own repeat.", "structure_found_by": "The clean boundary is flat, ordered and at 0 K. 1,774 trials on interatomic potentials, ranked by the learned potential PET-MAD, proposed its forms. r²SCAN relaxed the best in a periodic bicrystal, whose boundaries are about 12 Å apart, and this is the lowest that ended soundly, or the simplest that ties with it. It was then set between two perfect crystals at r²SCAN's lattice, which were held at the offset of that bicrystal's grains, and r²SCAN relaxed the 24 Å between them again, in a slab with about 7 Å or more of each. At 0.82 guests per nm², a learned potential proposed the guest's sites, r²SCAN relaxed 7 of them, and the lowest sound one was taken. Each denser cell starts from that site in a smaller repeat, with no new search, so it needn't be the lowest form at its coverage, and whether it would form wasn't calculated. Every cell was relaxed as a bicrystal with guests at one of its two boundaries, whose grains could part and slide, and then between perfect crystals as the clean one was. The guests are an ordered array, and not a random one. The dilute guest had no moment over 0.1 μB, so no cell has spin.", "tests": "On 15 ordered grain boundaries in 11 conductors, 25 Å of each crystal in the slab changed the resistance by at most 0.5%. Relaxing a region about 10 Å thicker around each of those boundaries changed its resistance by at most 2%. As a second code, SIESTA with TBtrans repeated 200 of our smaller ordered boundaries in PBEsol, on the same structures and by the same formula. Of those, 95 had a guest, and 183 were drawn at random. It gave no result on 2 more. Our DFT code's whole resistance differed from SIESTA's by a median 1.3%, and by at most 20%. In seven null tests, in which the guest was the host's own atom in a shaken supercell, the resistance came within 1.5% of the clean boundary's, and our margin for a real change is twice that. Without the refined run, what the guests add in the main method moved by a median 0.2% of the clean boundary's resistance, and by at most 3%, in 51 cells of 19 cases. A null test at copper's coherent twin was then 3.6% off, so without that run the margin is 7% at a boundary that reflects under a tenth.", "lab_check": "We found no usable measurement of what a known amount of an impurity adds to a boundary's resistance. On elemental metals' clean boundaries this method missed its lab check, as in earlier studies, since real polycrystals resisted up to several times as much.", "the_dilute_site": {"about": "In r²SCAN, PBEsol and RPBE, on r²SCAN's structures, scaled to each method's lattice, at a fixed length and at 0 K. A negative energy favours the boundary over the guest's lowest site in the bulk. In 20 tests, twice the area moved such an energy by about 0.04 eV on average (3 to 6% of the mean size), and by 0.2 eV at most. The lab check above isn't of these energies.", "sort": "in place of Rh", "distance_from_the_boundary's_plane_A": 1.12, "segregation_energy_eV": {"r²SCAN": -0.87, "PBEsol": -0.88, "RPBE": -0.77}}, "by_coverage": [{"guests_per_nm2": 0.82, "guests'_spacing_along_their_rows_and_between_those_A": [10.7, 11.3], "doubts": ["Some of these results are doubtful; see the notes after them."], "results": {"r²SCAN": {"specific_resistance_fOhm_m2": 0.419, "conductance_per_fOhm_m2": 1.191, "perfect_crystal's_ballistic_conductance_per_fOhm_m2": 2.37, "percent_of_channels_reflected": 49.9, "program's_estimate_of_the_k_sum's_error_in_the_conductance_percent": 0.8}, "PBEsol": {"specific_resistance_fOhm_m2": 0.427, "conductance_per_fOhm_m2": 1.174, "perfect_crystal's_ballistic_conductance_per_fOhm_m2": 2.36, "percent_of_channels_reflected": 50.2, "program's_estimate_of_the_k_sum's_error_in_the_conductance_percent": 0.8}, "LAK": {"specific_resistance_fOhm_m2": 0.411, "conductance_per_fOhm_m2": 1.207, "perfect_crystal's_ballistic_conductance_per_fOhm_m2": 2.39, "percent_of_channels_reflected": 49.6, "program's_estimate_of_the_k_sum's_error_in_the_conductance_percent": 0.9}}, "clean_boundary's_specific_resistance_fOhm_m2": {"r²SCAN": 0.41, "PBEsol": 0.419, "LAK": 0.399}, "added_resistance_fOhm_m2": {"r²SCAN": 0.009, "PBEsol": 0.008, "LAK": 0.012}, "added_as_percent_of_the_clean": {"r²SCAN": 2, "PBEsol": 2, "LAK": 3}, "agreement": "The change is within our margin of 3% in every method.", "in_r²SCAN": {"guest's_neighbours_within_1.25_times_its_shortest_bonds_A": {"Rh": [2.15, 2.22, 2.58, 2.58]}, "widening_over_the_clean_boundary_A": -0.02, "grains'_slide_from_the_start_A": 0.02, "largest_change_in_a_distance_under_3.5_A_from_the_start_A": 0.03, "guest's_Bader_charge_e": -0.68}, "notes_on_the_results": {"doubts": ["In r²SCAN and PBEsol and LAK this cell or the clean one lacks the second, refined self-consistent run, so their difference is less sure."]}}, {"guests_per_nm2": 3.26, "guests'_spacing_along_their_rows_and_between_those_A": [2.7, 11.4], "doubts": ["Some of these results are doubtful; see the notes after them."], "results": {"r²SCAN": {"specific_resistance_fOhm_m2": 0.504, "conductance_per_fOhm_m2": 1.08, "perfect_crystal's_ballistic_conductance_per_fOhm_m2": 2.37, "percent_of_channels_reflected": 54.4, "program's_estimate_of_the_k_sum's_error_in_the_conductance_percent": 0.9}, "PBEsol": {"specific_resistance_fOhm_m2": 0.505, "conductance_per_fOhm_m2": 1.075, "perfect_crystal's_ballistic_conductance_per_fOhm_m2": 2.36, "percent_of_channels_reflected": 54.4, "program's_estimate_of_the_k_sum's_error_in_the_conductance_percent": 0.9}, "LAK": {"specific_resistance_fOhm_m2": 0.498, "conductance_per_fOhm_m2": 1.092, "perfect_crystal's_ballistic_conductance_per_fOhm_m2": 2.39, "percent_of_channels_reflected": 54.3, "program's_estimate_of_the_k_sum's_error_in_the_conductance_percent": 0.9}}, "clean_boundary's_specific_resistance_fOhm_m2": {"r²SCAN": 0.41, "PBEsol": 0.419, "LAK": 0.399}, "added_resistance_fOhm_m2": {"r²SCAN": 0.094, "PBEsol": 0.087, "LAK": 0.098}, "added_as_percent_of_the_clean": {"r²SCAN": 23, "PBEsol": 21, "LAK": 25}, "agreement": "All 3 methods with a value have it raise the resistance, by 21% to 25%.", "in_r²SCAN": {"guest's_neighbours_within_1.25_times_its_shortest_bonds_A": {"Rh": [2.08, 2.14, 2.27]}, "widening_over_the_clean_boundary_A": -0.03, "grains'_slide_from_the_start_A": 0.01, "largest_change_in_a_distance_under_3.5_A_from_the_start_A": 1.39, "guest's_Bader_charge_e": -0.66}, "notes_on_the_results": {"doubts": ["From its start at the searched site the grains slid by 0.0 Å, and neighbours' distances changed by up to 1.4 Å. So the boundary has changed its form, and the added resistance includes that.", "In r²SCAN and PBEsol and LAK this cell or the clean one lacks the second, refined self-consistent run, so their difference is less sure."]}}], "the_boundary": {"about": "In r²SCAN, for the clean boundary in the periodic bicrystal. A bond joins atoms within 3.24 Å. An atom is disturbed if its neighbours lie, as a root mean square, over a tenth of the shortest bond from their places in either grain.", "lattice_constants_A": [3.801, 3.801, 3.801], "energy_J_m2": 1.258, "excess_volume_A3_per_A2": 0.16, "repeat's_area_A2": 30.6, "the_boundary's_plane_is": "a glide plane", "disturbed_atoms_per_nm2": 45.7, "net_bonds_missing_per_nm2": 6.5, "shortest_distances_A": {"bicrystal": {"Rh–Rh": 2.57}, "bulk": {"Rh–Rh": 2.69}}}, "structure_at_3.26_guests_per_nm2": {"guest's_place_among_the_atoms_between_counted_from_0": 25, "repeat_in_the_plane_A": [[2.6874, 0.0, 0.0], [0.0, 11.4019, 0.0]], "lower_crystal": {"fills_the_heights_below_A": 0.072, "vectors_A": [[-2.6874, 0.0, 0.0], [0.0, -11.4019, 0.0], [1.3437, -4.4341, 0.4479]], "atoms_A": [["Rh", 2.041, 2.858, 6.119]]}, "atoms_between_A": [["Rh", 0.697, 3.497, 0.294], ["Rh", 2.041, 10.465, 0.754], ["Rh", 0.697, 6.03, 1.188], ["Rh", 2.041, 1.604, 1.638], ["Rh", 0.697, 8.57, 2.089], ["Rh", 2.041, 4.134, 2.53], ["Rh", 0.697, 11.118, 2.996], ["Rh", 2.041, 6.669, 3.421], ["Rh", 0.697, 2.245, 3.883], ["Rh", 2.041, 9.216, 4.32], ["Rh", 0.697, 4.767, 4.775], ["Rh", 2.041, 0.363, 5.246], ["Rh", 0.697, 7.318, 5.646], ["Rh", 2.041, 2.862, 6.139], ["Rh", 0.697, 9.877, 6.548], ["Rh", 2.041, 5.399, 6.974], ["Rh", 0.697, 0.97, 7.541], ["Rh", 2.041, 7.976, 7.861], ["Rh", 0.697, 3.457, 8.357], ["Rh", 2.041, 10.498, 8.818], ["Rh", 0.697, 6.113, 9.128], ["Rh", 2.041, 1.655, 9.947], ["Rh", 0.697, 8.555, 10.096], ["Rh", 2.041, 4.314, 10.419], ["Rh", 0.697, 10.916, 11.059], ["F", 2.041, 6.218, 11.661], ["Rh", 0.697, 2.956, 12.177], ["Rh", 2.041, 8.235, 12.382], ["Rh", 2.041, 0.771, 12.832], ["Rh", 2.041, 5.154, 13.451], ["Rh", 0.697, 9.984, 13.74], ["Rh", 2.041, 2.793, 14.453], ["Rh", 0.697, 7.25, 14.593], ["Rh", 2.041, 0.307, 15.318], ["Rh", 0.697, 4.743, 15.67], ["Rh", 2.041, 9.146, 16.005], ["Rh", 0.697, 2.205, 16.633], ["Rh", 2.041, 6.655, 16.936], ["Rh", 0.697, 11.045, 17.461], ["Rh", 2.041, 4.125, 17.912], ["Rh", 0.697, 8.541, 18.289], ["Rh", 2.041, 1.564, 18.829], ["Rh", 0.697, 6.027, 19.208], ["Rh", 2.041, 10.439, 19.69], ["Rh", 0.697, 3.48, 20.146], ["Rh", 2.041, 7.921, 20.553], ["Rh", 0.697, 0.941, 21.049], ["Rh", 2.041, 5.391, 21.46], ["Rh", 0.697, 9.813, 21.927], ["Rh", 2.041, 2.85, 22.379], ["Rh", 0.697, 7.287, 22.808], ["Rh", 2.041, 0.314, 23.279], ["Rh", 0.697, 4.755, 23.707], ["Rh", 2.041, 9.185, 24.162]], "upper_crystal": {"fills_the_heights_above_A": 24.388, "vectors_A": [[2.6874, 0.0, 0.0], [0.0, 11.4019, 0.0], [-1.3437, 4.4341, 0.4479]], "atoms_A": [["Rh", 0.697, 8.557, 18.341]]}}, "run_times": ["r²SCAN relaxation between two leads, in our DFT code (86 atoms): 10 s on one H200.", "r²SCAN relaxation of a bicrystal and its third vector, in our DFT code, 2 runs (216 atoms): 349 to 421 s each on 32 vCPUs (AMD EPYC, Intel Xeon).", "r²SCAN relaxation between two leads, in our DFT code, in which at least one calculation stopped for want of memory: 1,356 s on 32 vCPUs (Intel Xeon).", "r²SCAN relaxation between two leads, in our DFT code (344 atoms): 84 s on one H100.", "r²SCAN transmission in our DFT code (480 atoms): 3,492 s on one H100.", "PBEsol transmission in our DFT code (480 atoms): 2,598 s on one H100.", "LAK transmission in our DFT code (480 atoms): 3,801 s on one H100.", "r²SCAN transmission in our DFT code, 2 runs (120 atoms): 534 to 2,407 s each on 32 vCPUs (AMD EPYC, AMD EPYC 9755).", "PBEsol transmission in our DFT code, 2 runs (120 atoms): 954 to 1,765 s each on 32 vCPUs (AMD EPYC 9755).", "LAK transmission in our DFT code, 2 runs (120 atoms): 985 to 1,144 s each on 32 vCPUs (AMD EPYC, AMD EPYC 9755).", "r²SCAN relaxation of a bicrystal and its third vector, in our DFT code, 2 runs (54 atoms): 41 to 309 s each on 16 vCPUs (AMD EPYC 9755, Intel Xeon).", "r²SCAN relaxation between two leads, in our DFT code (86 atoms): 459 s on 32 vCPUs (Intel Xeon)."]}